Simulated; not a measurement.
{"formula": "Sr2Cu4Ge3Si", "space_group": "P-4m2", "property": "Bader charges", "method": {"name": "r²SCAN, with Bader's analysis of the density", "program": "our DFT code", "known_error": "In our tests on over 100 crystals, our DFT code's and VASP's mean charges of an element differed by 0.01 e in the median, and by about 0.3 e at most, in perchlorates, where our DFT code's match a calculation with all the electrons."}, "notes": ["Sites are numbered by element in the order of the structure's list, and are given only where an element's atoms differ by 0.05 e or more.", "A Bader charge is not an oxidation state: in a salt it's usually smaller, and in an alloy it also counts how the atoms share the space.", "Our own script averages the atoms' charges, and gives any maximum of the density on a bond between two like atoms of a non-metal or metalloid to those atoms.", "Electrons between the atoms, as in an electride, count as an atom's unless the density has a maximum there."], "values": {"mean_charges_e": {"Sr": 1.37, "Cu": -0.27, "Ge": -0.48, "Si": -0.23}, "charges_of_unlike_sites_e": {"Cu1": -0.17, "Cu2": -0.17, "Cu3": -0.37, "Ge1": -0.27, "Ge2": -0.58}, "mean_basin_volumes_Å3": {"Sr": 17.6, "Cu": 15.8, "Ge": 21.1, "Si": 19.2}}, "structure": {"cell": {"a": 4.214, "c": 10.182}, "sites": [["Sr", "2g", 0, 0.5, 0.2481], ["Cu", "1a", 0, 0, 0], ["Cu", "1b", 0.5, 0.5, 0], ["Cu", "2g", 0, 0.5, 0.6252], ["Ge", "1c", 0.5, 0.5, 0.5], ["Ge", "2g", 0, 0.5, 0.8735], ["Si", "1d", 0, 0, 0.5]], "relaxed_in": "r²SCAN", "starting_structure": "a calculated one from the Alexandria database"}, "ground_state": {"method": "r²SCAN", "program": "our DFT code", "energy_above_hull_meV_per_atom": 74, "magnetic_order": "none"}, "run_times": {"this_property": ["Our DFT code, r²SCAN single point with Bader charges (10 atoms, 486 k-points): 51 s on 4 vCPUs (AMD EPYC)."]}}